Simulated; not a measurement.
{"formula": "CaFeO3", "space_group": "P2_1/c", "property": "surface energy and work function", "of": {"face": "(0 0 1)", "terminations": ["half a plane of O, with CaO at 1.61 Å beneath it as cut", "half a plane of O, with Fe at 0.27 Å beneath it as cut"]}, "method": {"name": "r²SCAN on a slab", "program": "dft", "known_error": "In our r²SCAN tests on four faces of Fe and Ni, work functions were 0.25 to 1.0 eV too low, and Fe's mean surface energy matched measurement; other magnets' are untested."}, "notes": ["The slab was started in the crystal's magnetic order, and no other was tried at the face.", "The surface stress is rough: in our test on one face of a metal, it went from 0.8 to 1.9 N/m with the mesh and the thickness.", "The moments are sizes, for each element's outermost atoms, however deep those lie. Each is within a sphere whose radius is about 0.4 of its atom's shortest bond, so a change in that bond at the face changes the value by that alone.", "The cut leaves half of one plane on each side, and a face that ends in a whole plane can have very different values.", "The cut breaks 17.7 Ca–O (2.36 to 2.62 Å) and 14.2 Fe–O (1.87 to 1.94 Å) bonds per nm², for the two new faces together.", "The slab's two sides differ, so its energy and stress are their means, and any pair of numbers is in the order of the terminations.", "The slab's atoms weren't shaken in DFT, so any distortion that orders the orbitals at the face may have been missed. In our tests with a U on six faces whose ions have a choice of orbitals, shaking lowered two surface energies, by 12 and 23%.", "The slab is bare and stoichiometric. A learned potential (PET-OMat) chose its cut and starting positions, from which r²SCAN relaxed it, with its middle held. A reconstruction may have been missed, and no other thickness was tried.", "The remaining notes are on the crystal's structure and ground state.", "The measured crystal that matches it was made under high pressure, and may be only metastable at normal pressure.", "Without a U, r²SCAN can turn an insulating oxide or halide with moments into a metal.", "r²SCAN can give a metal moments that are too large, or that the real one lacks, and can choose the wrong order."], "caution": "Some of these results are doubtful; see the notes after them.", "structure": {"cell": {"a": 5.291, "b": 5.331, "c": 9.162, "beta": 125.28}, "sites": [["Ca", "4e", 0.2427, 0.0374, 0.75], ["Fe", "2a", 0, 0, 0], ["Fe", "2d", 0.5, 0, 0.5], ["O", "4e", 0.1761, 0.2179, 0.4652], ["O", "4e", 0.2471, 0.7116, 0.4654], ["O", "4e", 0.3121, 0.0117, 0.2451]], "relaxed_in": "r²SCAN", "starting_structure": "a calculated one from the Materials Project", "slab": {"atoms": 80, "thickness_A": 15.0, "surface_cell": {"a": 5.33, "b": 10.58, "gamma": 90.0}}}, "values": {"mean_surface_energy_J_per_m2": 1.42, "work_function_eV": [4.68, 5.19], "mean_tensile_surface_stress_averaged_over_directions_N_per_m": 0.4, "outer_atoms_move_out_from_slab_middle_A": [{"O": -0.61}, {"O": 0.17}], "moment_within_spheres_of_topmost_atoms_μB": [{"Fe": {"least": 2.77, "greatest": 3.37}}, {"Fe": 3.54}], "their_moment_within_spheres_in_the_crystal_μB": [{"Fe": {"least": 2.84, "greatest": 3.45}}, {"Fe": {"least": 2.84, "greatest": 3.45}}]}, "ground_state": {"method": "r²SCAN", "program": "dft", "energy_above_hull_meV_per_atom": 0, "magnetic_order": "antiferromagnetic", "kind_of_order_is_decided_in_this_method": false}, "notes_on_the_results": {"notes": ["Relaxing forms new O–O bonds of 1.45 Å.", "It moves O atoms by up to 1.2 Å, so the values are of a face that has rearranged, and may no longer end as it was cut.", "In r²SCAN+U (U = 2.5 eV on Fe) the crystal is a metal. Here it's relaxed and cut without the U, which our slabs keep only for closed shells, or for magnets with a clear gap. The slab's d or f electrons may still have settled in other orbitals than the crystal's, which isn't checked directly.", "The remaining notes are on the crystal's structure and ground state.", "The crystal's structure is within 0.1 Å of space group Pnma.", "Learned potentials relaxed some other structures of this formula and put them higher, and DFT didn't calculate them, so one may still be lower.", "The magnetic order is undecided, since the lowest states are too close to rank with confidence.", "A non-collinear magnetic order, of which none was calculated, is likely to be lower.", "In its magnetic order, a distortion shifts atoms by up to 0.02 Å, which is averaged out in the structure that is given."]}, "run_times": {"this_property": ["The learned potential PET-OMat, first guess at the structure, which DFT may not use (40 atoms): 10 s on 4 vCPUs (AMD EPYC).", "The learned potential PET-OMat, screening and relaxations of candidate slabs, 4 runs: from 86 s (at most 96 atoms, 1 face) to 4.5 min (at most 159 atoms, 4 faces) on 16 vCPUs, summing to 11 min.", "r²SCAN relaxation in a fixed cell, 4 runs (80 atoms, spin-polarised, cell with vacuum): from 3.7 min (21 k-points, 8 steps) to 8.2 min (28 k-points, 7 steps) on 16 vCPUs (AMD EPYC), summing to 20 min.", "r²SCAN single point, 7 runs (spin-polarised): from 4.0 min (80 atoms, 44 k-points, cell with vacuum) to 8.8 min (80 atoms, 66 k-points, cell with vacuum) on 16 vCPUs (AMD EPYC), summing to 42 min.", "r²SCAN single point with band energies, 2 runs (80 atoms, 44 k-points, spin-polarised, cell with vacuum): 6.4 min (bands at 18 k-points) and 8.0 min (bands at 22 k-points) on 16 vCPUs (AMD EPYC).", "Together these used 23 vCPU-hours.", "These runs were for 4 cuts of its faces together."]}}